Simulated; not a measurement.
{"formula": "Y5Mg4Al", "space_group": "P4/mmm", "property": "magnetic moments under pressure", "method": {"name": "r²SCAN, from cells of slightly less and more volume with the shape and atoms relaxed, at 0 K", "program": "dft", "known_error": "In our tests of r²SCAN on three strongly magnetic metals, the net moment's fall with pressure was within 12% of the measured one in two of them, but three times too small in YFe₂, and in 29 crystals whose d ln m/d ln V was 1 or more, another meta-GGA found no magnetic order in half, and typically differed by a factor of two in the rest."}, "caution": "The crystal's structure or ground state is in some doubt; see the notes after the results.", "structure": {"cell": {"a": 3.74, "c": 19.149}, "sites": [["Y", "1a", 0, 0, 0], ["Y", "2g", 0, 0, 0.2054], ["Y", "2g", 0, 0, 0.4089], ["Mg", "2h", 0.5, 0.5, 0.1029], ["Mg", "2h", 0.5, 0.5, 0.3065], ["Al", "1d", 0.5, 0.5, 0.5]], "relaxed_in": "r²SCAN", "starting_structure": "a calculated one from the Alexandria database"}, "values": {"log_moment_slope_with_log_volume": -0.69, "hydrostatic_bulk_modulus_GPa": 47.5}, "ground_state": {"method": "r²SCAN", "program": "dft", "energy_above_hull_meV_per_atom": 9, "magnetic_order": "ferromagnetic", "kind_of_order_is_decided_in_this_method": false}, "notes_on_the_results": {"notes": ["With 2% less and more volume (steps of 0.02 in ln V), and the shape and atoms relaxed, in the same magnetic order, the pressure changes by +0.98 and −0.92 GPa, which is a bulk modulus of 47.5 GPa. Each 1% of volume changes a by 0.34% and c by 0.32%.", "The integral of the spin density's size, which is 0.11 μB per atom, changes by +1.40% when squeezed and by −1.35% when stretched, so d ln m/d ln V is −0.69. The net moment changes by +0.030 and −0.031 μB per formula unit.", "The remaining notes are on the crystal's structure and ground state.", "The magnetic order is undecided, since the lowest states are too close to rank with confidence. DFT often gives a metal weak moments that the real one lacks, so this one's may not be real."]}, "run_times": {"this_property": ["r²SCAN relaxation in a fixed cell, 5 runs (10 atoms, 507 k-points, spin-polarised): from 15 s (1 step) to 40 s (3 steps) on 16 vCPUs (AMD EPYC), summing to 2.2 min."]}}